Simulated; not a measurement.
{"formula": "Li15Ge4", "space_group": "I-43d", "property": "electric field gradients and quadrupole couplings", "method": {"name": "r²SCAN", "program": "dft", "known_error": "In our tests on 74 crystals, 83 quadrupole couplings of various elements lay typically 10% from the measured ones, and within 25% four times in five, though small ones can be far off."}, "notes": ["The gradients are for atoms at rest. Vzz is the tensor's principal value of largest size. A coupling is the size of eQVzz/h, for the isotope's tabulated quadrupole moment Q (Stone, IAEA, INDC(NDS)-0833, 2021). A site's number counts its element's sites in the structure's order."], "caution": "Some of these results are doubtful; see the notes after them.", "structure": {"cell": {"a": 10.676}, "sites": [["Li", "12a", 0.375, 0, 0.25], ["Li", "48e", 0.0372, 0.376, 0.1526], ["Ge", "16c", 0.2082, 0.2082, 0.2082]], "relaxed_in": "r²SCAN", "starting_structure": "a calculated one from the Materials Project"}, "values": {"sites": {"Li1": {"Vzz_1e21_V_per_m2": -0.01}, "Li2": {"Vzz_1e21_V_per_m2": 0.21, "asymmetry": 0.33, "Vzz_axis": "at 80° to its shortest bond (to Ge)", "isotope": "7Li", "quadrupole_coupling_size_MHz": 0.208, "highest_NQR_line_MHz": 0.106}, "Ge": {"Vzz_1e21_V_per_m2": -0.71, "asymmetry": 0.0, "isotope": "73Ge", "quadrupole_coupling_size_MHz": 3.37, "highest_NQR_line_MHz": 0.561}}}, "ground_state": {"method": "r²SCAN", "program": "dft", "energy_above_hull_meV_per_atom": 0, "magnetic_order": "none"}, "notes_on_the_results": {"notes": ["At Ge, a coarser mesh of k-points may change the gradient by up to a quarter, or by 0.04 × 10²¹ V/m² where it is small.", "At Li1 the asymmetry comes out as 0.00, with Vzz along ⟨100⟩, and 7Li's coupling and highest NQR line as 0.013 and 0.007 MHz. Only Vzz is given as a value, and it shows only that the gradient is near zero, since in a metal so small a one may be mostly the k-mesh's noise."]}, "run_times": {"this_property": ["r²SCAN single point with electric field gradients, 2 runs (38 atoms): 10 s (5×5×5 k-mesh) and 14 s (6×6×6 k-mesh) on 16 vCPUs (AMD EPYC)."]}}